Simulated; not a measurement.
{"formula": "HfTiO4", "space_group": "I4_1md", "property": "Raman spectrum", "method": {"name": "harmonic modes at Γ, from force constants, Born charges and Raman tensors by perturbation theory in r²SCAN, with Placzek's formula for a powder's areas at 532 nm and 300 K, off resonance", "program": "The DFT code, with our own scripts for the modes, their symmetries and their areas", "known_error": "In our tests on 40 insulators, half of 110 measured Raman lines were met within 1.4%, and nine in ten within 7%; the line of largest area was the one that is measured strongest in 8 of 10 crystals (whose spectra we took from memory), and no efficiency was set against a measured one."}, "notes": ["Strongest means of largest area. Widths aren't calculated, and a narrow line may stand taller.", "Only a few kinds of bond are examined in naming a mode's motion, so it may also stretch others.", "Polar modes are given at their transverse frequencies, with only the Raman area that is scattered within about 15 cm⁻¹ of those. Their longitudinal and oblique waves scatter at other frequencies, and are left out of the lines, the total and the shares.", "Stability away from Γ wasn't calculated.", "The values leave out spin–orbit coupling.", "The remaining notes are on the crystal's structure and ground state.", "The gap in r²SCAN is typically 20 to 30% too narrow, by our tests."], "caution": "Some of these results are doubtful; see the notes after them.", "values": {"lines_allowed_by_symmetry": 22, "strongest_line_cm-1": 619, "strongest_line_percent_of_area": 24, "strongest_line_efficiency_1e-9_per_cm_per_sr": 380, "total_efficiency_1e-9_per_cm_per_sr": 1600, "lines": [{"frequency_cm-1": 55, "symmetry": "E", "area_percent_of_strongest": 62, "kinetic_energy_and_motion": "Ti 56%, Hf 23%, O 20%; stretches Ti–O"}, {"frequency_cm-1": 94, "symmetry": "E", "area_percent_of_strongest": 5, "kinetic_energy_and_motion": "O 50%, Hf 38%"}, {"frequency_cm-1": 97, "symmetry": "B1", "area_percent_of_strongest": "<1", "kinetic_energy_and_motion": "Hf 82%, Ti 17%"}, {"frequency_cm-1": 135, "symmetry": "B2", "area_percent_of_strongest": "<1", "kinetic_energy_and_motion": "O 100%"}, {"frequency_cm-1": 190, "symmetry": "E", "area_percent_of_strongest": 9, "kinetic_energy_and_motion": "Hf 54%, Ti 28%, O 18%"}, {"frequency_cm-1": 209, "symmetry": "A1", "area_percent_of_strongest": 1, "kinetic_energy_and_motion": "O 78%, Hf 21%; stretches Hf–O and Ti–O"}, {"frequency_cm-1": 229, "symmetry": "E", "area_percent_of_strongest": 2, "kinetic_energy_and_motion": "O 91%"}, {"frequency_cm-1": 264, "symmetry": "B2", "area_percent_of_strongest": "<1", "kinetic_energy_and_motion": "O 100%"}, {"frequency_cm-1": 325, "symmetry": "E", "area_percent_of_strongest": "<1", "kinetic_energy_and_motion": "Ti 65%, O 25%"}, {"frequency_cm-1": 390, "symmetry": "A1", "area_percent_of_strongest": 4, "kinetic_energy_and_motion": "Ti 77%, Hf 18%; stretches Ti–O"}, {"frequency_cm-1": 396, "symmetry": "B1", "area_percent_of_strongest": 4, "kinetic_energy_and_motion": "Ti 81%; stretches Ti–O"}, {"frequency_cm-1": 400, "symmetry": "B1", "area_percent_of_strongest": "<1", "kinetic_energy_and_motion": "O 95%; stretches Hf–O and Ti–O"}, {"frequency_cm-1": 431, "symmetry": "E", "area_percent_of_strongest": 20, "kinetic_energy_and_motion": "O 83%; stretches Ti–O"}, {"frequency_cm-1": 463, "symmetry": "E", "area_percent_of_strongest": 49, "kinetic_energy_and_motion": "O 100%; stretches Ti–O"}, {"frequency_cm-1": 471, "symmetry": "A1", "area_percent_of_strongest": 41, "kinetic_energy_and_motion": "O 96%; stretches Ti–O"}, {"frequency_cm-1": 483, "symmetry": "E", "area_percent_of_strongest": 49, "kinetic_energy_and_motion": "O 93%; stretches Hf–O"}, {"frequency_cm-1": 498, "symmetry": "B1", "area_percent_of_strongest": 18, "kinetic_energy_and_motion": "O 100%; stretches Hf–O"}, {"frequency_cm-1": 521, "symmetry": "E", "area_percent_of_strongest": 18, "kinetic_energy_and_motion": "O 98%; stretches Hf–O"}, {"frequency_cm-1": 619, "symmetry": "A1", "area_percent_of_strongest": 100, "kinetic_energy_and_motion": "O 100%; stretches Hf–O"}, {"frequency_cm-1": 687, "symmetry": "B1", "area_percent_of_strongest": "<1", "kinetic_energy_and_motion": "O 100%; stretches Ti–O"}, {"frequency_cm-1": 729, "symmetry": "A1", "area_percent_of_strongest": 28, "kinetic_energy_and_motion": "O 99%; stretches Hf–O and Ti–O"}, {"frequency_cm-1": 813, "symmetry": "B1", "area_percent_of_strongest": "<1", "kinetic_energy_and_motion": "O 100%; stretches Hf–O"}], "optical_modes_by_where_symmetry_allows_them": {"Raman": "6B1 + 2B2", "Raman and infrared": "5A1 + 9E", "neither Raman nor infrared": "2A2"}, "mean_electronic_permittivity": 5.57}, "structure": {"cell": {"a": 6.678, "c": 6.177}, "sites": [["Hf", "4a", 0, 0, 0], ["Ti", "4a", 0, 0, 0.4995], ["O", "8b", 0, 0.1923, 0.2641], ["O", "8b", 0, 0.1966, 0.7374]], "relaxed_in": "r²SCAN", "starting_structure": "a calculated one from the Alexandria database"}, "ground_state": {"method": "r²SCAN", "program": "dft", "energy_above_hull_meV_per_atom": 50, "magnetic_order": "none"}, "notes_on_the_results": {"notes": ["In the vibration at 619 cm⁻¹, with the largest move of an atom taken as 0.1 Å, the first-order changes of length include −0.02 to +0.09 Å for Ti–O (1.94 to 2.03 Å long, and changing most at 2.03) and −0.09 to +0.07 Å for Hf–O (2.06 to 2.09 Å long, and changing most at 2.09).", "For the three strongest lines, the sites with at least 15% of the kinetic energy are: O2 (56%) and O1 (44%) in the A1 line at 619 cm⁻¹; Ti (56%), Hf (23%) and O2 (17%) in the E line at 55 cm⁻¹; O2 (74%) and O1 (19%) in the E line at 483 cm⁻¹. An element's sites are numbered in the structure's order.", "With a least direct gap of only 2.92 eV in r²SCAN, the Raman strengths are rough, and in our test a gap of 1.2 eV gave ZnO the wrong strongest line. They grow fast as a gap narrows, so any error in the gap shows in them, and a laser of 2.33 eV that is near the real gap, or above it, gives other strengths, by resonance.", "The polar mode at 55 cm⁻¹ is so soft that a small error in the forces would move it far.", "The remaining notes are on the crystal's structure and ground state.", "Another structure of this formula, one from the Materials Project in space group P1, lies 21 meV per atom below the crystal."]}, "run_times": {"this_property": ["r²SCAN DFPT Γ-point phonons, permittivity and Born charges with their ground state (12 atoms, 5×5×5 k-mesh, further k-points of its own for the field's response): 26 s on 16 vCPUs (AMD EPYC).", "r²SCAN DFPT Γ-point phonons with their ground state (12 atoms, 8×8×8 k-mesh): 61 s on 16 vCPUs (AMD EPYC).", "r²SCAN DFPT Raman tensors and χ⁽²⁾ with their ground state (12 atoms, 4×4×4 k-mesh, 5×5×5 k-mesh for the density and further k-points of its own for the field's response): 42 s on 16 vCPUs (AMD EPYC).", "Together these used 34 vCPU-minutes."]}}